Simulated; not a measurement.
{"material": "amorphous Dy₀.₆Hf₀.₄O₁.₇ on GaN", "family": "amorphous insulators on GaN and silicon carbide", "design": {"channel": "GaN", "host": "Dy", "guest": "Hf", "share": 0.4, "nitrogen": 0}, "what": "one periodic stack of amorphous Dy₀.₆Hf₀.₄O₁.₇ and GaN(0001), with two interfaces", "formula": "Dy24Ga120Hf16H18N120O77", "method": "Quenched from the melt with the learned potential PET-MAD, and partly relaxed in r²SCAN (our DFT code) with the channel's inner planes held. The barriers use this stack's line-up, HSE06 edges for the channel, and dielectric-dependent PBE0 edges for the vibrating glass. The channel is two mirrored halves, whose backs are capped with hydrogen and face each other across a gap.", "check_against_measurements": {"summary": "Barriers for holes were compared with 18 photoemission values from three groups, mostly of simple oxides on GaN. A change of insulator within one group's values was 0.63 eV off, against 1.03 eV for predicting no change, but among the metal oxides alone it was hardly better than predicting no change. Barriers for electrons failed the same check (1.6 eV off, no better than no change), and oxynitrides, the interface's own dipole and the other properties are unchecked.", "properties": {"barrier for holes": {"bar": "missed, with an error in a change of 0.63 eV, where 0.5 was allowed and predicting no change gives 1.03", "least_change_taken_as_resolved": "0.65 eV"}}, "failed": {"barrier for electrons": "an error in a change of 1.63 eV, against a bar of 0.50 and 1.60 for predicting no change"}}, "known_limit": "Against 12 measured cases on GaN and SiC, ten of this method's conduction edges were within about 0.8 eV, as often high as low. MgO's was about 3 eV too low, and that of an oxide of Al and Ti 1.5 eV too high. So a change in the barrier for electrons between insulators was no better than predicting none. Where our DFT code holds a lanthanide's 4f shell in the core, it uses pslibrary's PAW files with an added f projector. That projector was set by agreement with VASP, so a repeat in VASP isn't wholly independent.", "caveats": ["The learned potential treated Dy as Y. DFT has Dy with its 4f shell in the core, so the edges leave out any 4f levels.", "By our own rule, a cell is partly crystallised if its cations' strongest Bragg peak is over half a perfect crystal's. Glassy ones have 0.15 to 0.4 of it, and some lie between.", "The hybrid's gaps of these glasses can miss those of real films by about 2 eV either way. Silica's is 9.9 eV against a measured 8.9 (Afanas'ev and Stesmans, 2000), and MgO's barriers on GaN are 2.3 eV for holes and 0.1 for electrons, against a measured 1.2 and 2.8 (Supardan and colleagues, 2019)."], "quench_ps": 13.8, "partly_crystallised": false, "strongest_bragg_peak_of_the_cations": 0.226, "barriers_ev": {"electrons": 1.905, "holes": 1.002}, "r2scan_gap_at_one_k_point_ev": 2.18, "largest_force_left_ev_angstrom": 0.046, "structure_from_learned_potential": {"lattice_angstrom": [[9.567, 5.524, 0.0], [-9.567, 5.524, 0.0], [0.0, 0.0, 46.23]], "sites_fractional": [["Ga", 0.9924, 0.4991, 0.6072], ["Ga", 0.1614, 0.832, 0.6072], ["Ga", 0.9902, 0.994, 0.6088], ["Ga", 0.1584, 0.3358, 0.6083], ["Ga", 0.3265, 0.6687, 0.6044], ["Ga", 0.3313, 0.1655, 0.6085], ["Ga", 0.4852, 0.4946, 0.6065], ["Ga", 0.6559, 0.8215, 0.6064], ["Ga", 0.503, 0.006, 0.6057], ["Ga", 0.6628, 0.3423, 0.6083], ["Ga", 0.8302, 0.6643, 0.6039], ["Ga", 0.8282, 0.1662, 0.608], ["N", 0.1572, 0.6657, 0.5924], ["N", 0.3299, 0.9992, 0.5936], ["N", 0.16, 0.1654, 0.596], ["N", 0.323, 0.4985, 0.5927], ["N", 0.4974, 0.8354, 0.5923], ["N", 0.4911, 0.3314, 0.593], ["N", 0.658, 0.6576, 0.5921], ["N", 0.8256, 0.9957, 0.5943], ["N", 0.6667, 0.1747, 0.5937], ["N", 0.8293, 0.4984, 0.5918], ["N", 0.9975, 0.8351, 0.593], ["N", 0.9942, 0.3317, 0.5932], ["Ga", 0.1646, 0.6663, 0.5505], ["Ga", 0.3328, 0.0001, 0.551], ["Ga", 0.166, 0.1667, 0.552], ["Ga", 0.332, 0.4992, 0.5505], ["Ga", 0.5003, 0.834, 0.5504], ["Ga", 0.4992, 0.333, 0.551], ["Ga", 0.6652, 0.6652, 0.5502], ["Ga", 0.8326, 0.9997, 0.5514], ["Ga", 0.6675, 0.1686, 0.5512], ["Ga", 0.8328, 0.4989, 0.5503], ["Ga", 0.0003, 0.8342, 0.5506], ["Ga", 0.9995, 0.3332, 0.5511], ["N", 0.0, 0.5, 0.5369], ["N", 0.1667, 0.8333, 0.5369], ["N", 0.0, 0.0, 0.5369], ["N", 0.1667, 0.3333, 0.5369], ["N", 0.3333, 0.6667, 0.5369], ["N", 0.3333, 0.1667, 0.5369], ["N", 0.5, 0.5, 0.5369], ["N", 0.6667, 0.8333, 0.5369], ["N", 0.5, 0.0, 0.5369], ["N", 0.6667, 0.3333, 0.5369], ["N", 0.8333, 0.6667, 0.5369], ["N", 0.8333, 0.1667, 0.5369], ["Ga", 0.0, 0.5, 0.4946], ["Ga", 0.1667, 0.8333, 0.4946], ["Ga", 0.0, 0.0, 0.4946], ["Ga", 0.1667, 0.3333, 0.4946], ["Ga", 0.3333, 0.6667, 0.4946], ["Ga", 0.3333, 0.1667, 0.4946], ["Ga", 0.5, 0.5, 0.4946], ["Ga", 0.6667, 0.8333, 0.4946], ["Ga", 0.5, 0.0, 0.4946], ["Ga", 0.6667, 0.3333, 0.4946], ["Ga", 0.8333, 0.6667, 0.4946], ["Ga", 0.8333, 0.1667, 0.4946], ["N", 0.1667, 0.6667, 0.4807], ["N", 0.3333, 1.0, 0.4807], ["N", 0.1667, 0.1667, 0.4807], ["N", 0.3333, 0.5, 0.4807], ["N", 0.5, 0.8333, 0.4807], ["N", 0.5, 0.3333, 0.4807], ["N", 0.6667, 0.6667, 0.4807], ["N", 0.8333, 1.0, 0.4807], ["N", 0.6667, 0.1667, 0.4807], ["N", 0.8333, 0.5, 0.4807], ["N", 0.0, 0.8333, 0.4807], ["N", 1.0, 0.3333, 0.4807], ["Ga", 0.1667, 0.6667, 0.4384], ["Ga", 0.3333, 1.0, 0.4384], ["Ga", 0.1667, 0.1667, 0.4384], ["Ga", 0.3333, 0.5, 0.4384], ["Ga", 0.5, 0.8333, 0.4384], ["Ga", 0.5, 0.3333, 0.4384], ["Ga", 0.6667, 0.6667, 0.4384], ["Ga", 0.8333, 1.0, 0.4384], ["Ga", 0.6667, 0.1667, 0.4384], ["Ga", 0.8333, 0.5, 0.4384], ["Ga", 0.0, 0.8333, 0.4384], ["Ga", 1.0, 0.3333, 0.4384], ["N", 0.0, 0.5, 0.4245], ["N", 0.1667, 0.8333, 0.4245], ["N", 0.0, 0.0, 0.4245], ["N", 0.1667, 0.3333, 0.4245], ["N", 0.3333, 0.6667, 0.4245], ["N", 0.3333, 0.1667, 0.4245], ["N", 0.5, 0.5, 0.4245], ["N", 0.6667, 0.8333, 0.4245], ["N", 0.5, 0.0, 0.4245], ["N", 0.6667, 0.3333, 0.4245], ["N", 0.8333, 0.6667, 0.4245], ["N", 0.8333, 0.1667, 0.4245], ["Ga", 0.0, 0.5, 0.3822], ["Ga", 0.1667, 0.8333, 0.3822], ["Ga", 0.0, 0.0, 0.3822], ["Ga", 0.1667, 0.3333, 0.3822], ["Ga", 0.3333, 0.6667, 0.3822], ["Ga", 0.3333, 0.1667, 0.3822], ["Ga", 0.5, 0.5, 0.3822], ["Ga", 0.6667, 0.8333, 0.3822], ["Ga", 0.5, 0.0, 0.3822], ["Ga", 0.6667, 0.3333, 0.3822], ["Ga", 0.8333, 0.6667, 0.3822], ["Ga", 0.8333, 0.1667, 0.3822], ["N", 0.1667, 0.6667, 0.3683], ["N", 0.3333, 1.0, 0.3683], ["N", 0.1667, 0.1667, 0.3683], ["N", 0.3333, 0.5, 0.3683], ["N", 0.5, 0.8333, 0.3683], ["N", 0.5, 0.3333, 0.3683], ["N", 0.6667, 0.6667, 0.3683], ["N", 0.8333, 1.0, 0.3683], ["N", 0.6667, 0.1667, 0.3683], ["N", 0.8333, 0.5, 0.3683], ["N", 0.0, 0.8333, 0.3683], ["N", 1.0, 0.3333, 0.3683], ["H", 0.3333, 1.0, 0.3463], ["H", 0.1667, 0.1667, 0.3463], ["H", 0.3333, 0.5, 0.3463], ["H", 0.5, 0.8333, 0.3463], ["H", 0.6667, 0.6667, 0.3463], ["H", 0.6667, 0.1667, 0.3463], ["H", 0.8333, 0.5, 0.3463], ["H", 0.0, 0.8333, 0.3463], ["H", 1.0, 0.3333, 0.3463], ["Ga", 0.9965, 0.4945, 0.0008], ["Ga", 0.1675, 0.8315, 0.0076], ["Ga", 0.9976, 0.9924, 0.0013], ["Ga", 0.1723, 0.3399, 0.003], ["Ga", 0.3311, 0.6663, 0.0025], ["Ga", 0.329, 0.1674, 0.9995], ["Ga", 0.5041, 0.5003, 0.9974], ["Ga", 0.6739, 0.8311, 0.9975], ["Ga", 0.5058, 0.0009, 0.9989], ["Ga", 0.6703, 0.3289, 0.9988], ["Ga", 0.8331, 0.6625, 0.9987], ["Ga", 0.8447, 0.1623, 0.0], ["N", 0.1621, 0.6624, 0.0157], ["N", 0.336, 0.0009, 0.0132], ["N", 0.1637, 0.166, 0.0142], ["N", 0.3417, 0.5042, 0.0147], ["N", 0.5039, 0.8333, 0.0127], ["N", 0.5022, 0.3308, 0.0124], ["N", 0.669, 0.6643, 0.0131], ["N", 0.833, 0.993, 0.0148], ["N", 0.6737, 0.1648, 0.0129], ["N", 0.8315, 0.4965, 0.0136], ["N", 0.9985, 0.8262, 0.015], ["N", 0.0032, 0.3337, 0.0154], ["Ga", 0.1657, 0.6644, 0.0577], ["Ga", 0.3359, 0.0022, 0.0566], ["Ga", 0.1662, 0.1664, 0.0564], ["Ga", 0.3356, 0.5006, 0.0566], ["Ga", 0.5021, 0.8341, 0.0555], ["Ga", 0.5011, 0.3341, 0.0552], ["Ga", 0.6666, 0.6666, 0.0553], ["Ga", 0.8324, 0.9988, 0.0563], ["Ga", 0.6683, 0.1671, 0.0555], ["Ga", 0.8327, 0.4997, 0.0558], ["Ga", 0.9977, 0.8319, 0.0573], ["Ga", 0.9999, 0.3329, 0.0569], ["N", 0.0, 0.5, 0.07], ["N", 0.1667, 0.8333, 0.07], ["N", 0.0, 0.0, 0.07], ["N", 0.1667, 0.3333, 0.07], ["N", 0.3333, 0.6667, 0.07], ["N", 0.3333, 0.1667, 0.07], ["N", 0.5, 0.5, 0.07], ["N", 0.6667, 0.8333, 0.07], ["N", 0.5, 0.0, 0.07], ["N", 0.6667, 0.3333, 0.07], ["N", 0.8333, 0.6667, 0.07], ["N", 0.8333, 0.1667, 0.07], ["Ga", 0.0, 0.5, 0.1124], ["Ga", 0.1667, 0.8333, 0.1124], ["Ga", 0.0, 0.0, 0.1124], ["Ga", 0.1667, 0.3333, 0.1124], ["Ga", 0.3333, 0.6667, 0.1124], ["Ga", 0.3333, 0.1667, 0.1124], ["Ga", 0.5, 0.5, 0.1124], ["Ga", 0.6667, 0.8333, 0.1124], ["Ga", 0.5, 0.0, 0.1124], ["Ga", 0.6667, 0.3333, 0.1124], ["Ga", 0.8333, 0.6667, 0.1124], ["Ga", 0.8333, 0.1667, 0.1124], ["N", 0.1667, 0.6667, 0.1262], ["N", 0.3333, 1.0, 0.1262], ["N", 0.1667, 0.1667, 0.1262], ["N", 0.3333, 0.5, 0.1262], ["N", 0.5, 0.8333, 0.1262], ["N", 0.5, 0.3333, 0.1262], ["N", 0.6667, 0.6667, 0.1262], ["N", 0.8333, 1.0, 0.1262], ["N", 0.6667, 0.1667, 0.1262], ["N", 0.8333, 0.5, 0.1262], ["N", 0.0, 0.8333, 0.1262], ["N", 1.0, 0.3333, 0.1262], ["Ga", 0.1667, 0.6667, 0.1685], ["Ga", 0.3333, 1.0, 0.1685], ["Ga", 0.1667, 0.1667, 0.1685], ["Ga", 0.3333, 0.5, 0.1685], ["Ga", 0.5, 0.8333, 0.1685], ["Ga", 0.5, 0.3333, 0.1685], ["Ga", 0.6667, 0.6667, 0.1685], ["Ga", 0.8333, 1.0, 0.1685], ["Ga", 0.6667, 0.1667, 0.1685], ["Ga", 0.8333, 0.5, 0.1685], ["Ga", 0.0, 0.8333, 0.1685], ["Ga", 1.0, 0.3333, 0.1685], ["N", 0.0, 0.5, 0.1824], ["N", 0.1667, 0.8333, 0.1824], ["N", 0.0, 0.0, 0.1824], ["N", 0.1667, 0.3333, 0.1824], ["N", 0.3333, 0.6667, 0.1824], ["N", 0.3333, 0.1667, 0.1824], ["N", 0.5, 0.5, 0.1824], ["N", 0.6667, 0.8333, 0.1824], ["N", 0.5, 0.0, 0.1824], ["N", 0.6667, 0.3333, 0.1824], ["N", 0.8333, 0.6667, 0.1824], ["N", 0.8333, 0.1667, 0.1824], ["Ga", 0.0, 0.5, 0.2247], ["Ga", 0.1667, 0.8333, 0.2247], ["Ga", 0.0, 0.0, 0.2247], ["Ga", 0.1667, 0.3333, 0.2247], ["Ga", 0.3333, 0.6667, 0.2247], ["Ga", 0.3333, 0.1667, 0.2247], ["Ga", 0.5, 0.5, 0.2247], ["Ga", 0.6667, 0.8333, 0.2247], ["Ga", 0.5, 0.0, 0.2247], ["Ga", 0.6667, 0.3333, 0.2247], ["Ga", 0.8333, 0.6667, 0.2247], ["Ga", 0.8333, 0.1667, 0.2247], ["N", 0.1667, 0.6667, 0.2386], ["N", 0.3333, 1.0, 0.2386], ["N", 0.1667, 0.1667, 0.2386], ["N", 0.3333, 0.5, 0.2386], ["N", 0.5, 0.8333, 0.2386], ["N", 0.5, 0.3333, 0.2386], ["N", 0.6667, 0.6667, 0.2386], ["N", 0.8333, 1.0, 0.2386], ["N", 0.6667, 0.1667, 0.2386], ["N", 0.8333, 0.5, 0.2386], ["N", 0.0, 0.8333, 0.2386], ["N", 1.0, 0.3333, 0.2386], ["H", 0.3333, 1.0, 0.2606], ["H", 0.1667, 0.1667, 0.2606], ["H", 0.3333, 0.5, 0.2606], ["H", 0.5, 0.8333, 0.2606], ["H", 0.6667, 0.6667, 0.2606], ["H", 0.6667, 0.1667, 0.2606], ["H", 0.8333, 0.5, 0.2606], ["H", 0.0, 0.8333, 0.2606], ["H", 1.0, 0.3333, 0.2606], ["Dy", 0.4635, 0.1599, 0.9354], ["Hf", 0.0536, 0.7571, 0.7443], ["O", 0.8984, 0.1622, 0.9626], ["Hf", 0.4482, 0.3971, 0.7312], ["O", 0.3853, 0.999, 0.6978], ["O", 0.1301, 0.4107, 0.795], ["O", 0.3664, 0.518, 0.7247], ["O", 0.7799, 0.6358, 0.8963], ["Hf", 0.9635, 0.3415, 0.6729], ["Hf", 0.9629, 0.2039, 0.7928], ["O", 0.3956, 0.7621, 0.695], ["O", 0.9644, 0.1355, 0.699], ["O", 0.7208, 0.167, 0.8897], ["O", 0.8356, 0.1598, 0.6483], ["O", 0.3725, 0.1174, 0.8019], ["O", 0.9809, 0.9783, 0.6504], ["Dy", 0.8886, 0.8379, 0.9263], ["O", 0.5116, 0.0209, 0.6461], ["O", 0.9335, 0.6391, 0.7106], ["O", 0.5594, 0.2539, 0.7388], ["Dy", 0.4912, 0.8112, 0.9407], ["O", 0.964, 0.2797, 0.8391], ["O", 0.2817, 0.2291, 0.7105], ["Hf", 0.6518, 0.5777, 0.664], ["Hf", 0.7433, 0.4968, 0.9301], ["O", 0.7761, 0.177, 0.773], ["O", 0.3141, 0.9325, 0.8455], ["O", 0.342, 0.5787, 0.9164], ["O", 0.1083, 0.1409, 0.7882], ["O", 0.2619, 0.2669, 0.9061], ["Dy", 0.0866, 0.2319, 0.8739], ["O", 0.4216, 0.3858, 0.7743], ["Hf", 0.294, 0.8937, 0.8042], ["O", 0.4609, 0.5014, 0.6473], ["Hf", 0.6168, 0.5566, 0.7899], ["Dy", 0.9819, 0.7915, 0.6761], ["O", 0.1916, 0.628, 0.872], ["O", 0.7611, 0.657, 0.8255], ["O", 0.0041, 0.9641, 0.9629], ["O", 0.6138, 0.737, 0.78], ["O", 0.1241, 0.8727, 0.7845], ["Dy", 0.7503, 0.7899, 0.7399], ["O", 0.8765, 0.7362, 0.7702], ["O", 0.045, 0.33, 0.9139], ["O", 0.6486, 0.1264, 0.8297], ["O", 0.7588, 0.752, 0.6922], ["Hf", 0.781, 0.2843, 0.8541], ["O", 0.4971, 0.8323, 0.8957], ["Dy", 0.1015, 0.1651, 0.9419], ["O", 0.5832, 0.4339, 0.6961], ["Hf", 0.4223, 0.4435, 0.9191], ["O", 0.6426, 0.5554, 0.7448], ["O", 0.1461, 0.3427, 0.6502], ["O", 0.9922, 0.4724, 0.9614], ["O", 0.8733, 0.4577, 0.9085], ["Hf", 0.3888, 0.6531, 0.8717], ["O", 0.9707, 0.4772, 0.6464], ["O", 0.066, 0.8222, 0.9088], ["Dy", 0.1575, 0.169, 0.6698], ["Hf", 0.1606, 0.4995, 0.9398], ["Dy", 0.581, 0.2034, 0.7843], ["O", 0.295, 0.6769, 0.9639], ["O", 0.9779, 0.5491, 0.7607], ["Hf", 0.1233, 0.5002, 0.8325], ["O", 0.2061, 0.3787, 0.9629], ["O", 0.5002, 0.4641, 0.8269], ["O", 0.8166, 0.2934, 0.7063], ["O", 0.3068, 0.1699, 0.9604], ["O", 0.1653, 0.8349, 0.6484], ["O", 0.1485, 0.1145, 0.8452], ["O", 0.1744, 0.6765, 0.8101], ["O", 0.6436, 0.3776, 0.6465], ["O", 0.6586, 0.3654, 0.857], ["Dy", 0.3195, 0.5514, 0.6776], ["O", 0.3157, 0.6855, 0.6433], ["Dy", 0.0014, 0.6505, 0.8799], ["O", 0.672, 0.9621, 0.7166], ["O", 0.2522, 0.4447, 0.8525], ["Dy", 0.1863, 0.9831, 0.8764], ["Dy", 0.8338, 0.2599, 0.9311], ["O", 0.5116, 0.5654, 0.883], ["Dy", 0.6305, 0.9125, 0.8048], ["O", 0.8512, 0.0178, 0.816], ["Dy", 0.445, 0.9029, 0.7306], ["Dy", 0.1617, 0.5111, 0.7473], ["Dy", 0.5071, 0.9939, 0.8682], ["Dy", 0.5106, 0.2141, 0.6778], ["O", 0.3325, 0.1665, 0.6489], ["O", 0.0582, 0.9154, 0.7195], ["O", 0.4853, 0.7962, 0.8397], ["Hf", 0.3488, 0.8625, 0.6647], ["O", 0.1171, 0.4673, 0.7002], ["O", 0.4739, 0.9502, 0.7804], ["O", 0.6784, 0.8291, 0.9577], ["O", 0.9952, 0.0402, 0.9026], ["O", 0.646, 0.7811, 0.6451], ["Hf", 0.8314, 0.1468, 0.7316], ["Dy", 0.7727, 0.4512, 0.7346], ["Dy", 0.9334, 0.6184, 0.804], ["O", 0.9336, 0.4924, 0.8418], ["O", 0.0288, 0.2751, 0.7492], ["Dy", 0.3084, 0.2686, 0.8133], ["O", 0.8338, 0.6537, 0.9588], ["O", 0.5169, 0.5035, 0.9577], ["Hf", 0.647, 0.5342, 0.8585], ["O", 0.8339, 0.6591, 0.6437], ["O", 0.7174, 0.4372, 0.7881], ["O", 0.6835, 0.32, 0.9576], ["O", 0.5556, 0.3705, 0.9123], ["O", 0.2332, 0.7511, 0.7447], ["Dy", 0.9875, 0.9292, 0.8133], ["O", 0.5073, 0.0062, 0.9589], ["Dy", 0.0974, 0.111, 0.7403], ["O", 0.8759, 0.0076, 0.7556], ["O", 0.387, 0.0456, 0.8979], ["O", 0.0257, 0.8048, 0.8456], ["Dy", 0.7712, 0.9561, 0.6716]]}, "structure_after_r2scan": {"lattice_angstrom": [[9.567, 5.524, 0.0], [-9.567, 5.524, 0.0], [0.0, 0.0, 46.23]], "sites_fractional": [["Ga", 0.9947, 0.4995, 0.607], ["Ga", 0.1652, 0.8334, 0.6074], ["Ga", 0.9931, 0.9959, 0.6086], ["Ga", 0.1614, 0.337, 0.6081], ["Ga", 0.3287, 0.6694, 0.6048], ["Ga", 0.3339, 0.1665, 0.6082], ["Ga", 0.4887, 0.4957, 0.6067], ["Ga", 0.6589, 0.8228, 0.6063], ["Ga", 0.5053, 0.0056, 0.6053], ["Ga", 0.6643, 0.3419, 0.6087], ["Ga", 0.8337, 0.6652, 0.6038], ["Ga", 0.8309, 0.1679, 0.608], ["N", 0.1599, 0.6667, 0.5925], ["N", 0.3326, 0.0002, 0.5934], ["N", 0.1625, 0.1667, 0.5957], ["N", 0.3262, 0.5, 0.5928], ["N", 0.4996, 0.8349, 0.5922], ["N", 0.4937, 0.3326, 0.5929], ["N", 0.6613, 0.6586, 0.5922], ["N", 0.8279, 0.9969, 0.5942], ["N", 0.6691, 0.1754, 0.5936], ["N", 0.8312, 0.4986, 0.5919], ["N", 0.0008, 0.8365, 0.5931], ["N", 0.9969, 0.3326, 0.5931], ["Ga", 0.165, 0.6665, 0.5507], ["Ga", 0.3331, 0.0002, 0.5511], ["Ga", 0.1663, 0.1669, 0.552], ["Ga", 0.3323, 0.4995, 0.5507], ["Ga", 0.5004, 0.8338, 0.5504], ["Ga", 0.4996, 0.3332, 0.5511], ["Ga", 0.6655, 0.6652, 0.5504], ["Ga", 0.8329, 0.9999, 0.5515], ["Ga", 0.6679, 0.169, 0.5513], ["Ga", 0.8329, 0.4988, 0.5504], ["Ga", 0.0009, 0.8345, 0.5508], ["Ga", 0.9998, 0.3333, 0.5511], ["N", 0.0, 0.5, 0.5369], ["N", 0.1667, 0.8333, 0.5369], ["N", 0.0, 0.0, 0.5369], ["N", 0.1667, 0.3333, 0.5369], ["N", 0.3333, 0.6667, 0.5369], ["N", 0.3333, 0.1667, 0.5369], ["N", 0.5, 0.5, 0.5369], ["N", 0.6667, 0.8333, 0.5369], ["N", 0.5, 0.0, 0.5369], ["N", 0.6667, 0.3333, 0.5369], ["N", 0.8333, 0.6667, 0.5369], ["N", 0.8333, 0.1667, 0.5369], ["Ga", 0.0, 0.5, 0.4946], ["Ga", 0.1667, 0.8333, 0.4946], ["Ga", 0.0, 0.0, 0.4946], ["Ga", 0.1667, 0.3333, 0.4946], ["Ga", 0.3333, 0.6667, 0.4946], ["Ga", 0.3333, 0.1667, 0.4946], ["Ga", 0.5, 0.5, 0.4946], ["Ga", 0.6667, 0.8333, 0.4946], ["Ga", 0.5, 0.0, 0.4946], ["Ga", 0.6667, 0.3333, 0.4946], ["Ga", 0.8333, 0.6667, 0.4946], ["Ga", 0.8333, 0.1667, 0.4946], ["N", 0.1667, 0.6667, 0.4807], ["N", 0.3333, 1.0, 0.4807], ["N", 0.1667, 0.1667, 0.4807], ["N", 0.3333, 0.5, 0.4807], ["N", 0.5, 0.8333, 0.4807], ["N", 0.5, 0.3333, 0.4807], ["N", 0.6667, 0.6667, 0.4807], ["N", 0.8333, 1.0, 0.4807], ["N", 0.6667, 0.1667, 0.4807], ["N", 0.8333, 0.5, 0.4807], ["N", 0.0, 0.8333, 0.4807], ["N", 1.0, 0.3333, 0.4807], ["Ga", 0.1667, 0.6667, 0.4384], ["Ga", 0.3333, 1.0, 0.4384], ["Ga", 0.1667, 0.1667, 0.4384], ["Ga", 0.3333, 0.5, 0.4384], ["Ga", 0.5, 0.8333, 0.4384], ["Ga", 0.5, 0.3333, 0.4384], ["Ga", 0.6667, 0.6667, 0.4384], ["Ga", 0.8333, 1.0, 0.4384], ["Ga", 0.6667, 0.1667, 0.4384], ["Ga", 0.8333, 0.5, 0.4384], ["Ga", 0.0, 0.8333, 0.4384], ["Ga", 1.0, 0.3333, 0.4384], ["N", 0.0, 0.5, 0.4245], ["N", 0.1667, 0.8333, 0.4245], ["N", 0.0, 0.0, 0.4245], ["N", 0.1667, 0.3333, 0.4245], ["N", 0.3333, 0.6667, 0.4245], ["N", 0.3333, 0.1667, 0.4245], ["N", 0.5, 0.5, 0.4245], ["N", 0.6667, 0.8333, 0.4245], ["N", 0.5, 0.0, 0.4245], ["N", 0.6667, 0.3333, 0.4245], ["N", 0.8333, 0.6667, 0.4245], ["N", 0.8333, 0.1667, 0.4245], ["Ga", 0.0, 0.5, 0.3822], ["Ga", 0.1667, 0.8333, 0.3822], ["Ga", 0.0, 0.0, 0.3822], ["Ga", 0.1667, 0.3333, 0.3822], ["Ga", 0.3333, 0.6667, 0.3822], ["Ga", 0.3333, 0.1667, 0.3822], ["Ga", 0.5, 0.5, 0.3822], ["Ga", 0.6667, 0.8333, 0.3822], ["Ga", 0.5, 0.0, 0.3822], ["Ga", 0.6667, 0.3333, 0.3822], ["Ga", 0.8333, 0.6667, 0.3822], ["Ga", 0.8333, 0.1667, 0.3822], ["N", 0.1667, 0.6667, 0.3683], ["N", 0.3333, 1.0, 0.3683], ["N", 0.1667, 0.1667, 0.3683], ["N", 0.3333, 0.5, 0.3683], ["N", 0.5, 0.8333, 0.3683], ["N", 0.5, 0.3333, 0.3683], ["N", 0.6667, 0.6667, 0.3683], ["N", 0.8333, 1.0, 0.3683], ["N", 0.6667, 0.1667, 0.3683], ["N", 0.8333, 0.5, 0.3683], ["N", 0.0, 0.8333, 0.3683], ["N", 1.0, 0.3333, 0.3683], ["H", 0.3333, 1.0, 0.3463], ["H", 0.1667, 0.1667, 0.3463], ["H", 0.3333, 0.5, 0.3463], ["H", 0.5, 0.8333, 0.3463], ["H", 0.6667, 0.6667, 0.3463], ["H", 0.6667, 0.1667, 0.3463], ["H", 0.8333, 0.5, 0.3463], ["H", 0.0, 0.8333, 0.3463], ["H", 1.0, 0.3333, 0.3463], ["Ga", 0.9986, 0.4966, 0.0003], ["Ga", 0.1688, 0.8332, 0.0068], ["Ga", 0.9996, 0.995, 0.0005], ["Ga", 0.1735, 0.3425, 0.0028], ["Ga", 0.333, 0.6684, 0.0023], ["Ga", 0.3309, 0.1693, 0.9991], ["Ga", 0.5051, 0.5024, 0.9976], ["Ga", 0.6754, 0.833, 0.9974], ["Ga", 0.5075, 0.0039, 0.9986], ["Ga", 0.6739, 0.3321, 0.9982], ["Ga", 0.8351, 0.6653, 0.9982], ["Ga", 0.8471, 0.164, 0.9995], ["N", 0.1637, 0.6644, 0.0154], ["N", 0.3373, 0.0027, 0.0131], ["N", 0.1659, 0.1686, 0.0139], ["N", 0.343, 0.5065, 0.0149], ["N", 0.5054, 0.8359, 0.0127], ["N", 0.5048, 0.3327, 0.0121], ["N", 0.6711, 0.6663, 0.013], ["N", 0.8355, 0.9952, 0.0146], ["N", 0.6763, 0.1677, 0.0126], ["N", 0.834, 0.4995, 0.0132], ["N", 0.0002, 0.8289, 0.0146], ["N", 0.0044, 0.3358, 0.0153], ["Ga", 0.1657, 0.6647, 0.0574], ["Ga", 0.3359, 0.0023, 0.0564], ["Ga", 0.1662, 0.1668, 0.0561], ["Ga", 0.3357, 0.501, 0.0566], ["Ga", 0.5023, 0.8345, 0.0553], ["Ga", 0.5015, 0.3342, 0.055], ["Ga", 0.667, 0.6668, 0.0551], ["Ga", 0.8327, 0.999, 0.0561], ["Ga", 0.6687, 0.1675, 0.0553], ["Ga", 0.8329, 0.5, 0.0556], ["Ga", 0.9978, 0.8322, 0.0569], ["Ga", 0.9999, 0.3332, 0.0567], ["N", 0.0, 0.5, 0.07], ["N", 0.1667, 0.8333, 0.07], ["N", 0.0, 0.0, 0.07], ["N", 0.1667, 0.3333, 0.07], ["N", 0.3333, 0.6667, 0.07], ["N", 0.3333, 0.1667, 0.07], ["N", 0.5, 0.5, 0.07], ["N", 0.6667, 0.8333, 0.07], ["N", 0.5, 0.0, 0.07], ["N", 0.6667, 0.3333, 0.07], ["N", 0.8333, 0.6667, 0.07], ["N", 0.8333, 0.1667, 0.07], ["Ga", 0.0, 0.5, 0.1124], ["Ga", 0.1667, 0.8333, 0.1124], ["Ga", 0.0, 0.0, 0.1124], ["Ga", 0.1667, 0.3333, 0.1124], ["Ga", 0.3333, 0.6667, 0.1124], ["Ga", 0.3333, 0.1667, 0.1124], ["Ga", 0.5, 0.5, 0.1124], ["Ga", 0.6667, 0.8333, 0.1124], ["Ga", 0.5, 0.0, 0.1124], ["Ga", 0.6667, 0.3333, 0.1124], ["Ga", 0.8333, 0.6667, 0.1124], ["Ga", 0.8333, 0.1667, 0.1124], ["N", 0.1667, 0.6667, 0.1262], ["N", 0.3333, 1.0, 0.1262], ["N", 0.1667, 0.1667, 0.1262], ["N", 0.3333, 0.5, 0.1262], ["N", 0.5, 0.8333, 0.1262], ["N", 0.5, 0.3333, 0.1262], ["N", 0.6667, 0.6667, 0.1262], ["N", 0.8333, 1.0, 0.1262], ["N", 0.6667, 0.1667, 0.1262], ["N", 0.8333, 0.5, 0.1262], ["N", 0.0, 0.8333, 0.1262], ["N", 1.0, 0.3333, 0.1262], ["Ga", 0.1667, 0.6667, 0.1685], ["Ga", 0.3333, 1.0, 0.1685], ["Ga", 0.1667, 0.1667, 0.1685], ["Ga", 0.3333, 0.5, 0.1685], ["Ga", 0.5, 0.8333, 0.1685], ["Ga", 0.5, 0.3333, 0.1685], ["Ga", 0.6667, 0.6667, 0.1685], ["Ga", 0.8333, 1.0, 0.1685], ["Ga", 0.6667, 0.1667, 0.1685], ["Ga", 0.8333, 0.5, 0.1685], ["Ga", 0.0, 0.8333, 0.1685], ["Ga", 1.0, 0.3333, 0.1685], ["N", 0.0, 0.5, 0.1824], ["N", 0.1667, 0.8333, 0.1824], ["N", 0.0, 0.0, 0.1824], ["N", 0.1667, 0.3333, 0.1824], ["N", 0.3333, 0.6667, 0.1824], ["N", 0.3333, 0.1667, 0.1824], ["N", 0.5, 0.5, 0.1824], ["N", 0.6667, 0.8333, 0.1824], ["N", 0.5, 0.0, 0.1824], ["N", 0.6667, 0.3333, 0.1824], ["N", 0.8333, 0.6667, 0.1824], ["N", 0.8333, 0.1667, 0.1824], ["Ga", 0.0, 0.5, 0.2247], ["Ga", 0.1667, 0.8333, 0.2247], ["Ga", 0.0, 0.0, 0.2247], ["Ga", 0.1667, 0.3333, 0.2247], ["Ga", 0.3333, 0.6667, 0.2247], ["Ga", 0.3333, 0.1667, 0.2247], ["Ga", 0.5, 0.5, 0.2247], ["Ga", 0.6667, 0.8333, 0.2247], ["Ga", 0.5, 0.0, 0.2247], ["Ga", 0.6667, 0.3333, 0.2247], ["Ga", 0.8333, 0.6667, 0.2247], ["Ga", 0.8333, 0.1667, 0.2247], ["N", 0.1667, 0.6667, 0.2386], ["N", 0.3333, 1.0, 0.2386], ["N", 0.1667, 0.1667, 0.2386], ["N", 0.3333, 0.5, 0.2386], ["N", 0.5, 0.8333, 0.2386], ["N", 0.5, 0.3333, 0.2386], ["N", 0.6667, 0.6667, 0.2386], ["N", 0.8333, 1.0, 0.2386], ["N", 0.6667, 0.1667, 0.2386], ["N", 0.8333, 0.5, 0.2386], ["N", 0.0, 0.8333, 0.2386], ["N", 1.0, 0.3333, 0.2386], ["H", 0.3333, 1.0, 0.2606], ["H", 0.1667, 0.1667, 0.2606], ["H", 0.3333, 0.5, 0.2606], ["H", 0.5, 0.8333, 0.2606], ["H", 0.6667, 0.6667, 0.2606], ["H", 0.6667, 0.1667, 0.2606], ["H", 0.8333, 0.5, 0.2606], ["H", 0.0, 0.8333, 0.2606], ["H", 1.0, 0.3333, 0.2606], ["Dy", 0.4741, 0.1726, 0.9352], ["Hf", 0.0717, 0.7715, 0.7437], ["O", 0.9054, 0.1653, 0.9624], ["Hf", 0.4661, 0.4116, 0.7317], ["O", 0.4002, 0.0077, 0.6979], ["O", 0.1447, 0.4259, 0.7936], ["O", 0.3758, 0.5257, 0.7251], ["O", 0.8018, 0.6463, 0.8955], ["Hf", 0.9729, 0.3465, 0.673], ["Hf", 0.9812, 0.2176, 0.7924], ["O", 0.4154, 0.7714, 0.6946], ["O", 0.9773, 0.147, 0.6982], ["O", 0.739, 0.176, 0.8888], ["O", 0.8443, 0.1648, 0.648], ["O", 0.3932, 0.1341, 0.8021], ["O", 0.9864, 0.9842, 0.6499], ["Dy", 0.908, 0.847, 0.9247], ["O", 0.5179, 0.0164, 0.6452], ["O", 0.9456, 0.6522, 0.7105], ["O", 0.5702, 0.2697, 0.7386], ["Dy", 0.495, 0.8187, 0.9408], ["O", 0.984, 0.2927, 0.8384], ["O", 0.3043, 0.2427, 0.709], ["Hf", 0.6624, 0.5924, 0.6639], ["Hf", 0.7648, 0.5062, 0.9291], ["O", 0.7937, 0.1892, 0.7727], ["O", 0.3342, 0.947, 0.8449], ["O", 0.3494, 0.5866, 0.9159], ["O", 0.1292, 0.1576, 0.7882], ["O", 0.2787, 0.2812, 0.906], ["Dy", 0.104, 0.2435, 0.8734], ["O", 0.4395, 0.4003, 0.7747], ["Hf", 0.3113, 0.9084, 0.8036], ["O", 0.4694, 0.5071, 0.647], ["Hf", 0.6337, 0.5701, 0.79], ["Dy", 0.9922, 0.8015, 0.6759], ["O", 0.2088, 0.6421, 0.8705], ["O", 0.7789, 0.6679, 0.8254], ["O", 0.0129, 0.9706, 0.9622], ["O", 0.6343, 0.7525, 0.78], ["O", 0.1508, 0.899, 0.7818], ["Dy", 0.7704, 0.8045, 0.74], ["O", 0.8982, 0.7544, 0.7707], ["O", 0.055, 0.3334, 0.9137], ["O", 0.6673, 0.1409, 0.8291], ["O", 0.7719, 0.7643, 0.6919], ["Hf", 0.8007, 0.2961, 0.8536], ["O", 0.5073, 0.8435, 0.8959], ["Dy", 0.1128, 0.1737, 0.9414], ["O", 0.5967, 0.4511, 0.6962], ["Hf", 0.438, 0.4583, 0.9186], ["O", 0.6607, 0.5705, 0.745], ["O", 0.1542, 0.3466, 0.6497], ["O", 0.9976, 0.4781, 0.9607], ["O", 0.895, 0.4671, 0.9074], ["Hf", 0.4053, 0.6663, 0.8715], ["O", 0.9771, 0.4789, 0.6461], ["O", 0.0845, 0.8331, 0.9076], ["Dy", 0.1629, 0.1739, 0.67], ["Hf", 0.1672, 0.505, 0.9394], ["Dy", 0.5989, 0.218, 0.784], ["O", 0.2991, 0.6812, 0.9638], ["O", 0.9949, 0.5646, 0.7597], ["Hf", 0.1428, 0.5141, 0.8314], ["O", 0.2067, 0.3837, 0.9633], ["O", 0.5182, 0.4766, 0.8273], ["O", 0.8308, 0.3026, 0.707], ["O", 0.3118, 0.1728, 0.9599], ["O", 0.1744, 0.8411, 0.6483], ["O", 0.1645, 0.1251, 0.8448], ["O", 0.1915, 0.6914, 0.8087], ["O", 0.6457, 0.3771, 0.6466], ["O", 0.6824, 0.3819, 0.8568], ["Dy", 0.3309, 0.5575, 0.6779], ["O", 0.3213, 0.6892, 0.6435], ["Dy", 0.0182, 0.661, 0.8783], ["O", 0.6903, 0.9698, 0.7174], ["O", 0.2708, 0.457, 0.8516], ["Dy", 0.2049, 0.9944, 0.875], ["Dy", 0.8436, 0.2639, 0.9306], ["O", 0.5315, 0.5833, 0.8831], ["Dy", 0.6486, 0.9278, 0.8047], ["O", 0.8698, 0.0316, 0.8153], ["Dy", 0.4632, 0.9133, 0.7302], ["Dy", 0.1773, 0.5232, 0.7465], ["Dy", 0.5259, 0.0076, 0.868], ["Dy", 0.507, 0.2272, 0.6794], ["O", 0.335, 0.1689, 0.6484], ["O", 0.073, 0.9291, 0.7182], ["O", 0.5057, 0.8101, 0.8397], ["Hf", 0.3582, 0.8675, 0.6652], ["O", 0.1292, 0.4773, 0.6994], ["O", 0.4904, 0.9633, 0.7801], ["O", 0.6797, 0.8343, 0.9579], ["O", 0.0129, 0.0502, 0.9018], ["O", 0.6556, 0.7856, 0.645], ["Hf", 0.8499, 0.1572, 0.7316], ["Dy", 0.7892, 0.4633, 0.7342], ["Dy", 0.9497, 0.6292, 0.8033], ["O", 0.953, 0.504, 0.8405], ["O", 0.0481, 0.2858, 0.7484], ["Dy", 0.3271, 0.2818, 0.8138], ["O", 0.8431, 0.6604, 0.9582], ["O", 0.5139, 0.5081, 0.9583], ["Hf", 0.6644, 0.5471, 0.8583], ["O", 0.8422, 0.6641, 0.6436], ["O", 0.7361, 0.452, 0.787], ["O", 0.695, 0.3272, 0.9568], ["O", 0.5738, 0.3867, 0.9124], ["O", 0.2488, 0.7628, 0.7426], ["Dy", 0.005, 0.942, 0.8116], ["O", 0.5108, 0.0138, 0.9586], ["Dy", 0.1205, 0.1241, 0.7408], ["O", 0.8999, 0.022, 0.7555], ["O", 0.4066, 0.0648, 0.8968], ["O", 0.0471, 0.8169, 0.8436], ["Dy", 0.7789, 0.9628, 0.6718]]}, "definitions": "The barrier for holes is the channel's valence edge less the insulator's, and that for electrons is the insulator's conduction edge less the channel's. By our own rule, the glass's valence edge passes over one filled level for every 20 anions, which in oxides usually puts it 0.2 to 0.7 eV under the highest, and with nitrogen can put it further. Its conduction edge passes over up to as many empty levels that are spread over fewer than ten atoms.", "run_times": ["r²SCAN and HSE06 on the channel's crystal in our DFT code (4 atoms): 11 s on 16 vCPUs (Intel Xeon).", "melt, quench and vibrations of the glass with PET-MAD, 6 runs (100 atoms): 856 to 1,541 s each on 4 vCPUs (AMD EPYC, Intel Xeon).", "r²SCAN relaxation of the glass in our DFT code, 6 runs (100 atoms): 119 to 404 s each on 16 vCPUs (AMD EPYC, Intel Xeon).", "levels of the glass in our DFT code, once with HSE06 and twice with dielectric-dependent PBE0, 6 runs (100 atoms): 365 to 754 s each on 16 vCPUs (AMD EPYC).", "melt and quench of the insulator on the channel with PET-MAD, 10 runs (285 atoms): 618 to 1,987 s each on 16 vCPUs (AMD EPYC, Intel Xeon).", "r²SCAN relaxation of the stack in our DFT code, 10 runs (375 atoms): 428 to 2,221 s each on 16 vCPUs (Intel Xeon)."]}